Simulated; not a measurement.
{"formula": "TiGe", "space_group": "Pnma", "property": "phonon-limited electrical resistivity", "method": {"name": "Harmonic phonons and their coupling to the electrons by linear response in r²SCAN, without spin–orbit coupling, and then the Boltzmann equation, whose result our own script scales to the converged plasma energy", "program": "dft", "known_error": "In our tests it gave 0.35 to 1.6 times the measured resistivities of 37 compounds, and typically 0.85 times."}, "notes": ["The mesh of phonons stands for a supercell 11 Å wide. The electrons' smearing of 0.4 eV, with which the phonons were calculated, can hide a weak charge-density wave. For the sums over the Fermi surface, the phonons and their coupling were interpolated onto a much denser mesh.", "The resistivity that is given without an axis is the inverse of the conductivity's mean over directions, the mean free path is a mean too, and the plasma energy a root mean square.", "In our tests on 20 superconductors, λ in r²SCAN was typically 1.5 times the value inferred from experiment."], "caution": "Some of these results are doubtful; see the notes after them.", "values": {"resistivity_300K_microohm_cm": 30, "resistivity_by_axis_300K_microohm_cm": {"a": 32, "b": 30, "c": 29}, "resistivity_rise_300K_percent_per_K": 0.39, "resistivity_77K_microohm_cm": 3.4, "resistivity_of_8nm_wire_along_best_of_three_axes_300K_microohm_cm": 72, "current_weighted_mean_free_path_300K_nm": 15, "drude_lifetime_300K_fs": 42, "electronic_thermal_conductivity_by_wiedemann_franz_300K_W_per_m_K": 24, "plasma_energy_eV": 2.0, "plasma_energy_by_axis_eV": {"a": 1.9, "b": 1.9, "c": 2.0}, "root_mean_square_fermi_speed_1e6_m_per_s": 0.36, "states_of_both_spins_at_fermi_level_per_eV_per_atom": 0.18, "electron_phonon_coupling_lambda": 0.11, "transport_electron_phonon_coupling": 0.11, "phonon_energy_below_which_half_of_the_transport_coupling_lies_meV": 24, "phonon_energy_below_which_half_of_the_resistivity_at_77K_lies_meV": 17}, "measured": ["Measured: resistivity 152.2 μΩ cm (298 K)."], "structure": {"cell": {"a": 6.689, "b": 3.732, "c": 5.108}, "sites": [["Ti", "4c", 0.1772, 0.25, 0.1341], ["Ge", "4c", 0.0503, 0.25, 0.6594]], "relaxed_in": "r²SCAN", "starting_structure": "a calculated one, made by putting other elements into a structure from the Materials Project or the Crystallography Open Database and relaxing it with the learned potential PET-OMat"}, "ground_state": {"method": "r²SCAN", "program": "dft", "energy_above_hull_meV_per_atom": 35, "magnetic_order": "none"}, "notes_on_the_results": {"notes": ["The ground state is a semimetal, whose bands overlap by under 0.5 eV, so the values depend strongly on where the functional puts the bands' edges. Two such crystals that we compared with measurements got only about a third of their measured resistivities.", "The density of states is averaged over much less than 0.1 eV, and a mean over that range differs from it.", "In μΩ cm, the resistivity is 1207 times the transport coupling, λ_tr, over the square of the plasma energy in eV, times 0.92 for how fully 300 K excites the phonons, and times 0.94 for the rest: the current favours the states that scatter least, and the bands change within kT of the Fermi level. The rise with temperature and the value at 77 K are by Ziman's formula, which at 77 K lay 10 to 80% above the full Boltzmann equation in our tests.", "The wire is a square one along c, the best of three directions at right angles, whose walls scatter every electron diffusely. Wires in other directions may differ: in our two tests on cubic metals, they gave up to 7% more in NiAl, and about twice as much in ReO₃.", "The mean free path isn't scaled to the converged plasma energy, and its convergence with the mesh for the Fermi surface wasn't checked. With an eighth of the points on the mesh for the Fermi surface, the resistivity comes out within 1%, and the wire's differs by under 1%. The full mesh's density of states is within 3% of the converged one. The phonons' own mesh wasn't refined. At q = (0, 0.5, 0), q = (0, 0.5, 0.5), q = (0.5, 0, 0), q = (0.5, 0, 0.5), q = (0.5, 0.5, 0) and q = (0.5, 0.5, 0.5) in the reciprocal axes of the cell that is given, where a distortion would double the primitive cell, the phonons are merely interpolated, so an instability there could be missed."]}, "run_times": {"this_property": ["r²SCAN single point, 2 runs (8 atoms): 6 s (72 k-points) and 22 s (700 k-points) on 4 vCPUs (Intel Xeon).", "r²SCAN relaxation (8 atoms, 144 k-points, 4 steps): 11 s on 4 vCPUs (Intel Xeon 6975P-C).", "r²SCAN relaxation (8 atoms, 280 k-points, 4 steps): 9 s on 16 vCPUs (AMD EPYC).", "r²SCAN DFPT electron–phonon coupling with its ground state, Boltzmann resistivity and Eliashberg equations (8 atoms, 324 k-points, 12-point q-mesh, 6,144-point fine k- and q-mesh): 39 min on 60 vCPUs (Intel Xeon).", "Together these used 39 vCPU-hours."]}}